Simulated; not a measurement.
{"material": "amorphous Al₆₈Mg₃₂ oxide", "nominal_atomic_percent": {"Al": 29.06, "Mg": 13.68, "O": 57.26}, "how_its_cells_were_made": "The learned potential PET-MAD-S 1.6 cooled 6 melts of about 102 atoms (starting temperature 3000 to 3300 K) at 65 to 72 K/ps, with its pressure corrected to DFT's, to 45% of their starting temperature, and then to 300 K in a few ps. VASP, in r²SCAN+rVV10 without spin, then relaxed each glass's atoms and volume at 0 K. Springs kept the hot anions from pairing. So fast a quench leaves more disorder than a real glass has, and the composition may really crystallise or unmix.", "cell": "Number 5 of 6. One cell's values scatter about the glass's.", "atoms_in_the_cell": {"Al": 28, "Mg": 14, "O": 56}, "structure": {"method": "A learned potential's quench, last relaxed in r²SCAN+rVV10 by our DFT code.", "cubic_cell_side_angstrom": 10.326, "positions_angstrom": {"Al": [[10.21, 8.82, 7.48], [2.47, 4.14, 2.44], [10.23, 7.98, 3.17], [8.14, 7.26, 8.24], [8.9, 0.34, 2.3], [4.75, 3.25, 8.12], [1.59, 7.0, 0.81], [4.21, 5.67, 6.83], [9.77, 1.93, 9.82], [8.01, 2.25, 4.89], [0.25, 0.21, 4.92], [1.87, 3.02, 8.56], [5.24, 3.1, 0.55], [0.95, 3.29, 5.49], [7.19, 3.93, 2.96], [5.59, 8.06, 6.57], [2.31, 9.24, 3.13], [9.83, 6.21, 5.64], [9.04, 4.22, 7.55], [4.97, 0.43, 9.24], [2.97, 8.65, 8.72], [3.76, 1.29, 2.94], [5.1, 8.71, 3.65], [7.98, 9.89, 9.63], [7.53, 6.87, 3.69], [4.96, 5.88, 2.2], [0.18, 4.65, 0.01], [9.72, 3.29, 2.09]], "Mg": [[6.41, 0.96, 1.96], [8.58, 6.33, 0.93], [6.25, 8.36, 0.62], [1.44, 6.37, 7.93], [5.12, 0.9, 5.78], [2.93, 8.59, 5.9], [7.71, 9.54, 5.52], [3.35, 5.25, 9.97], [6.84, 4.88, 5.99], [6.35, 5.29, 9.38], [7.17, 1.88, 7.72], [2.73, 1.29, 0.38], [4.56, 3.59, 4.61], [2.45, 6.14, 4.33]], "O": [[5.05, 4.94, 0.69], [4.9, 9.29, 5.48], [3.37, 10.11, 9.51], [7.83, 1.05, 3.44], [5.01, 10.32, 2.88], [7.84, 9.86, 1.11], [2.47, 0.36, 2.17], [1.55, 4.73, 9.1], [3.38, 8.01, 3.87], [5.07, 1.32, 0.41], [3.56, 2.78, 1.89], [7.84, 5.5, 7.89], [4.76, 3.96, 6.5], [8.05, 3.22, 6.57], [5.5, 6.42, 5.92], [9.62, 9.66, 6.09], [6.82, 8.38, 4.12], [8.8, 7.3, 2.55], [10.31, 4.65, 6.34], [9.12, 8.77, 8.89], [4.56, 5.38, 8.49], [9.57, 1.67, 1.29], [7.11, 0.99, 5.93], [10.19, 1.91, 5.04], [3.49, 3.03, 9.36], [9.93, 9.73, 3.38], [8.92, 4.44, 1.02], [2.5, 7.26, 9.66], [8.47, 1.1, 9.02], [1.9, 2.84, 6.86], [1.14, 1.72, 9.54], [6.19, 3.32, 9.19], [2.57, 5.71, 1.49], [7.31, 7.0, 9.92], [6.69, 5.62, 2.76], [2.64, 6.27, 6.32], [6.48, 2.91, 1.78], [3.93, 1.82, 4.56], [0.07, 6.42, 0.18], [5.19, 7.63, 2.05], [1.67, 4.13, 4.08], [8.82, 3.51, 3.54], [8.22, 6.06, 5.06], [0.97, 3.72, 1.42], [5.12, 1.44, 7.76], [6.27, 9.59, 9.38], [1.28, 8.18, 2.08], [1.83, 9.82, 4.75], [9.89, 7.05, 7.25], [9.66, 3.56, 9.06], [1.61, 8.74, 7.58], [3.98, 5.06, 3.44], [6.53, 3.46, 4.52], [0.54, 7.0, 4.47], [4.21, 8.15, 7.64], [7.24, 8.26, 7.06]]}}, "density": {"method": "The volume that VASP's r²SCAN+rVV10 gave after the learned potential's quench.", "known_error": "It was 4% from the measured density (root mean square) in 45 oxide glasses and dense films.", "g_per_cm3": 3.0}, "thermal_conductivity": {"method": "Calculated by the harmonic theory of Allen and Feldman, in r²SCAN+rVV10 without spin, by our plane-wave PAW DFT code. That relaxed the cell's atoms again at its volume, to 0.003 eV/Å, and found its force constants by perturbation theory, at 500 eV and Γ. They were interpolated to 4×4×4 wavevectors, with the long-ranged forces of the Born charges. A mode's diffusivity sums its couplings to the others by the heat flux, and we gave that sum's delta function a Gaussian's standard deviation of 1.5 meV, which is four spacings of the lower half of the modes. The modes have Bose–Einstein statistics, and the structure is frozen at every temperature. Anharmonicity, the long free paths of sound waves, any electrons' heat and a film's interfaces are left out.", "known_error": "It usually reads low, and it failed its check on films. For about 55 bulk oxide glasses at room temperature, it gave a median 0.8 of the measured value, and 0.65 to 1.1 for eight in ten. About a quarter of those were measured as diffusivities, which we multiplied by our own heat capacities. For 19 oxide and nitride films the median was 0.8 too, but that range was 0.5 to 1.6, and it predicted the changes between one laboratory's films no better than assuming none. In–Zn and In–Ga–Zn oxides read 0.45 to 0.75, and no oxide of Hf or Zr could be checked. Other temperatures are nearly unchecked, and the cold values can be much lower still, as Si₃N₄'s was at 100 K.", "at_300_k_w_per_m_k": 1.45, "along_x_y_and_z_at_300_k_w_per_m_k": [1.43, 1.49, 1.42], "by_temperature_w_per_m_k": {"100 K": 0.587, "150 K": 0.914, "200 K": 1.15, "250 K": 1.32, "300 K": 1.45, "400 K": 1.6, "500 K": 1.69, "600 K": 1.74}}, "dielectric_response": {"method": "Perturbation theory in r²SCAN+rVV10 by our DFT code, on a shifted 2×2×2 mesh, with the ions' part from the harmonic modes at Γ. One soft mode can dominate that part in a cell.", "known_error": "These weren't themselves checked against measurements. In 356 oxide cells both constants were a median 2% above those of a method in VASP, whose static constant erred by about 25% against measured oxides. That one was 1.6 to 1.8 times too high for five of nine films with much La or Zr, and only 0.4 to 0.6 of the four highest measured constants, those of Nb₂O₅, SrTa₂O₆, LaLuO₃ and a bismuth borate.", "electronic_dielectric_constant": 2.76, "static_dielectric_constant": 8.55, "mean_born_charges_e": {"Al": 2.64, "Mg": 2.0, "O": -1.82}}, "run_times": ["r²SCAN+rVV10 relaxation, perturbation theory with a field and Allen–Feldman sums in our DFT code (98 atoms): 358 s on 16 vCPUs (AMD EPYC)."]}